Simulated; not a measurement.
{"material": "amorphous Nb₀.₆Si₀.₄O₁.₄N₀.₆ on GaN", "family": "amorphous insulators on GaN and silicon carbide", "design": {"channel": "GaN", "host": "Nb", "guest": "Si", "share": 0.4, "nitrogen": 0.3}, "what": "one cell of amorphous Nb₀.₆Si₀.₄O₁.₄N₀.₆", "formula": "Nb21N21O49Si14", "method": "Quenched from the melt with the learned potential PET-MAD, which also gave the vibrations, and relaxed with its cell in r²SCAN (our DFT code). The gap with vibrations is from one snapshot, so its difference from the gap at rest is noisy. A gap is at Γ. It passes over one filled level for every 20 anions, and up to as many empty ones that are spread over fewer than ten atoms. The optical permittivity is from r²SCAN in VASP.", "check_against_measurements": {"summary": "Barriers for holes were compared with 18 photoemission values from three groups, mostly of simple oxides on GaN. A change of insulator within one group's values was 0.63 eV off, against 1.03 eV for predicting no change, but among the metal oxides alone it was hardly better than predicting no change. Barriers for electrons failed the same check (1.6 eV off, no better than no change), and oxynitrides, the interface's own dipole and the other properties are unchecked.", "properties": {"barrier for holes": {"bar": "missed, with an error in a change of 0.63 eV, where 0.5 was allowed and predicting no change gives 1.03", "least_change_taken_as_resolved": "0.65 eV"}}, "failed": {"barrier for electrons": "an error in a change of 1.63 eV, against a bar of 0.50 and 1.60 for predicting no change"}}, "known_limit": "Against 12 measured cases on GaN and SiC, ten of this method's conduction edges were within about 0.8 eV, as often high as low. MgO's was about 3 eV too low, and that of an oxide of Al and Ti 1.5 eV too high. So a change in the barrier for electrons between insulators was no better than predicting none.", "caveats": ["By our own rule, a cell is partly crystallised if its cations' strongest Bragg peak is over half a perfect crystal's. Glassy ones have 0.15 to 0.4 of it, and some lie between.", "The hybrid's gaps of these glasses can miss those of real films by about 2 eV either way. Silica's is 9.9 eV against a measured 8.9 (Afanas'ev and Stesmans, 2000), and MgO's barriers on GaN are 2.3 eV for holes and 0.1 for electrons, against a measured 1.2 and 2.8 (Supardan and colleagues, 2019)."], "quench_ps": 14.4, "partly_crystallised": false, "gap_ev": {"r2scan": 2.754, "hse06": 3.505, "dielectric_dependent_pbe0": 4.025, "dielectric_dependent_pbe0_with_vibrations": 3.929}, "cations": {"Nb": {"anions_around": 5.238, "median_bond_angstrom": 1.974}, "Si": {"anions_around": 4.0, "median_bond_angstrom": 1.645}}, "largest_force_left_ev_angstrom": 0.049, "structure_from_learned_potential": {"lattice_angstrom": [[11.479, 0.0, 0.0], [0.0, 11.479, 0.0], [0.0, 0.0, 11.479]], "sites_fractional": [["Nb", 0.9126, 0.8219, 0.291], ["O", 0.638, 0.85, 0.3962], ["O", 0.4648, 0.2361, 0.7638], ["Nb", 0.0804, 0.3346, 0.6057], ["O", 0.1098, 0.5468, 0.8422], ["O", 0.3376, 0.0532, 0.6132], ["N", 0.8191, 0.5094, 0.6685], ["O", 0.0286, 0.9627, 0.8069], ["N", 0.8083, 0.4222, 0.1357], ["O", 0.8795, 0.6568, 0.8235], ["O", 0.7391, 0.3789, 0.3685], ["O", 0.4165, 0.0722, 0.2972], ["N", 0.343, 0.8514, 0.4973], ["N", 0.2388, 0.679, 0.0203], ["Si", 0.2974, 0.3333, 0.4152], ["Nb", 0.1828, 0.7172, 0.1919], ["Si", 0.74, 0.4637, 0.01], ["O", 0.1183, 0.9198, 0.5814], ["Nb", 0.0016, 0.5931, 0.7234], ["Si", 0.7685, 0.0678, 0.1702], ["N", 0.0577, 0.067, 0.0081], ["Nb", 0.2238, 0.074, 0.9896], ["Nb", 0.2217, 0.7889, 0.6116], ["O", 0.7209, 0.723, 0.5665], ["O", 0.7743, 0.8527, 0.7715], ["O", 0.162, 0.3901, 0.0844], ["O", 0.9865, 0.3787, 0.7485], ["Si", 0.5211, 0.3436, 0.0967], ["N", 0.2946, 0.8057, 0.2652], ["N", 0.0298, 0.4471, 0.2827], ["N", 0.2993, 0.7625, 0.7708], ["O", 0.0584, 0.8399, 0.1391], ["Nb", 0.4775, 0.7645, 0.7608], ["Nb", 0.8355, 0.4432, 0.4995], ["N", 0.0468, 0.7084, 0.3166], ["Si", 0.6821, 0.9447, 0.7231], ["O", 0.7872, 0.7204, 0.2455], ["N", 0.2227, 0.6605, 0.5026], ["N", 0.6122, 0.3772, 0.9799], ["Si", 0.9392, 0.1575, 0.9981], ["Nb", 0.0315, 0.0294, 0.6668], ["O", 0.3891, 0.388, 0.0763], ["Nb", 0.0297, 0.8921, 0.9833], ["Nb", 0.7678, 0.7409, 0.9057], ["Si", 0.4081, 0.1177, 0.1633], ["Si", 0.8093, 0.1524, 0.761], ["O", 0.6977, 0.0697, 0.7884], ["Nb", 0.299, 0.1923, 0.6926], ["N", 0.121, 0.1702, 0.6552], ["N", 0.5104, 0.6199, 0.3577], ["Si", 0.7401, 0.8485, 0.5002], ["Si", 0.2906, 0.7874, 0.925], ["Nb", 0.5572, 0.4611, 0.3812], ["Nb", 0.6535, 0.6047, 0.6611], ["O", 0.8775, 0.0931, 0.6512], ["O", 0.029, 0.5831, 0.0623], ["O", 0.6503, 0.8639, 0.9567], ["O", 0.5431, 0.9105, 0.735], ["O", 0.5726, 0.4589, 0.7347], ["N", 0.9402, 0.3182, 0.5193], ["O", 0.7498, 0.1975, 0.2291], ["O", 0.8289, 0.4344, 0.9018], ["O", 0.2946, 0.3375, 0.2759], ["N", 0.6198, 0.6787, 0.8052], ["O", 0.9709, 0.269, 0.0722], ["N", 0.5342, 0.7758, 0.1682], ["N", 0.8735, 0.8521, 0.4406], ["O", 0.0621, 0.7251, 0.6665], ["Si", 0.8457, 0.3981, 0.7663], ["N", 0.5863, 0.3899, 0.2233], ["O", 0.4335, 0.8045, 0.939], ["O", 0.2551, 0.3454, 0.671], ["O", 0.6425, 0.0024, 0.1521], ["O", 0.2644, 0.147, 0.8499], ["O", 0.6496, 0.4883, 0.5179], ["O", 0.9031, 0.567, 0.4302], ["O", 0.9084, 0.173, 0.8598], ["O", 0.8575, 0.9761, 0.2315], ["O", 0.4941, 0.6697, 0.6251], ["O", 0.0536, 0.5182, 0.5814], ["O", 0.821, 0.0944, 0.0422], ["O", 0.1857, 0.0293, 0.3857], ["O", 0.8726, 0.837, 0.9933], ["Nb", 0.543, 0.8995, 0.0646], ["Nb", 0.0826, 0.5657, 0.3979], ["O", 0.1772, 0.3899, 0.4623], ["N", 0.7473, 0.2862, 0.7425], ["O", 0.3226, 0.2097, 0.4774], ["N", 0.2796, 0.1786, 0.1181], ["Nb", 0.9983, 0.4275, 0.1314], ["O", 0.7007, 0.9549, 0.583], ["Nb", 0.6256, 0.7294, 0.2874], ["Nb", 0.3245, 0.031, 0.4373], ["Si", 0.2731, 0.3276, 0.1366], ["Nb", 0.3452, 0.714, 0.3963], ["N", 0.2189, 0.9118, 0.963], ["O", 0.4196, 0.4063, 0.4448], ["O", 0.4092, 0.009, 0.0688], ["O", 0.0658, 0.7515, 0.9011], ["Nb", 0.5886, 0.3249, 0.8096], ["O", 0.7256, 0.6062, 0.0042], ["O", 0.5128, 0.2031, 0.1204], ["Si", 0.1132, 0.6293, 0.9577], ["Si", 0.7315, 0.3391, 0.2308], ["O", 0.2323, 0.5872, 0.2912]]}, "structure_after_r2scan": {"lattice_angstrom": [[11.437, 0.157, 0.056], [0.157, 11.639, 0.199], [0.056, 0.199, 11.341]], "sites_fractional": [["Nb", 0.9203, 0.8159, 0.281], ["O", 0.636, 0.8472, 0.3926], ["O", 0.464, 0.2452, 0.7713], ["Nb", 0.0812, 0.3375, 0.6138], ["O", 0.1158, 0.5549, 0.8377], ["O", 0.3438, 0.0607, 0.6313], ["N", 0.8162, 0.5111, 0.6658], ["O", 0.0275, 0.963, 0.8106], ["N", 0.7982, 0.4148, 0.1353], ["O", 0.8815, 0.655, 0.8212], ["O", 0.7303, 0.3675, 0.3718], ["O", 0.4239, 0.0732, 0.3039], ["N", 0.3459, 0.8715, 0.513], ["N", 0.241, 0.6752, 0.0233], ["Si", 0.3006, 0.3373, 0.4203], ["Nb", 0.1915, 0.6987, 0.2059], ["Si", 0.7297, 0.4649, 0.0104], ["O", 0.1138, 0.9315, 0.5819], ["Nb", 0.0042, 0.5941, 0.7177], ["Si", 0.7658, 0.0661, 0.1633], ["N", 0.0539, 0.0653, 0.0134], ["Nb", 0.2214, 0.0713, 0.9985], ["Nb", 0.216, 0.7954, 0.6217], ["O", 0.7266, 0.7224, 0.5629], ["O", 0.7794, 0.8513, 0.7674], ["O", 0.1539, 0.3821, 0.0923], ["O", 0.9869, 0.3878, 0.7552], ["Si", 0.5138, 0.341, 0.0982], ["N", 0.3049, 0.7723, 0.2839], ["N", 0.0037, 0.4311, 0.2779], ["N", 0.299, 0.767, 0.7737], ["O", 0.0649, 0.8349, 0.1444], ["Nb", 0.4801, 0.7713, 0.7546], ["Nb", 0.8263, 0.4377, 0.4982], ["N", 0.0483, 0.6945, 0.3186], ["Si", 0.6874, 0.9456, 0.7157], ["O", 0.7966, 0.7199, 0.2328], ["N", 0.2542, 0.6697, 0.5232], ["N", 0.6043, 0.3825, 0.9809], ["Si", 0.9371, 0.1581, 0.9876], ["Nb", 0.0319, 0.0382, 0.6702], ["O", 0.3801, 0.3842, 0.0768], ["Nb", 0.0321, 0.8922, 0.988], ["Nb", 0.7724, 0.7421, 0.9072], ["Si", 0.4091, 0.1151, 0.1663], ["Si", 0.8078, 0.1554, 0.7498], ["O", 0.7001, 0.0697, 0.7766], ["Nb", 0.3025, 0.1993, 0.7006], ["N", 0.124, 0.176, 0.6612], ["N", 0.5315, 0.6187, 0.3533], ["Si", 0.7431, 0.8468, 0.4922], ["Si", 0.292, 0.7874, 0.9299], ["Nb", 0.5558, 0.4596, 0.3813], ["Nb", 0.6554, 0.6058, 0.6569], ["O", 0.8778, 0.1003, 0.638], ["O", 0.0243, 0.5762, 0.0536], ["O", 0.6524, 0.8624, 0.9486], ["O", 0.5481, 0.9135, 0.7287], ["O", 0.567, 0.4675, 0.7359], ["N", 0.942, 0.3229, 0.5258], ["O", 0.7458, 0.1893, 0.2308], ["O", 0.8195, 0.436, 0.9014], ["O", 0.2975, 0.3222, 0.2815], ["N", 0.6172, 0.6808, 0.7992], ["O", 0.9661, 0.2755, 0.0451], ["N", 0.5376, 0.7786, 0.1647], ["N", 0.8758, 0.8471, 0.4293], ["O", 0.0583, 0.7301, 0.6626], ["Si", 0.8433, 0.401, 0.7671], ["N", 0.5776, 0.381, 0.2259], ["O", 0.4348, 0.809, 0.9366], ["O", 0.2501, 0.3517, 0.6729], ["O", 0.6418, 0.002, 0.1428], ["O", 0.2628, 0.1506, 0.8598], ["O", 0.6449, 0.4842, 0.5227], ["O", 0.8888, 0.5596, 0.4244], ["O", 0.9126, 0.1669, 0.8451], ["O", 0.8585, 0.9717, 0.2176], ["O", 0.4953, 0.6854, 0.6114], ["O", 0.0586, 0.5243, 0.5756], ["O", 0.8146, 0.105, 0.0332], ["O", 0.1959, 0.0549, 0.4006], ["O", 0.8756, 0.8282, 0.9962], ["Nb", 0.5436, 0.9007, 0.0584], ["Nb", 0.07, 0.5365, 0.3825], ["O", 0.1723, 0.3858, 0.4593], ["N", 0.7469, 0.2911, 0.7419], ["O", 0.3374, 0.2209, 0.4949], ["N", 0.2774, 0.1744, 0.1235], ["Nb", 0.9877, 0.4231, 0.1194], ["O", 0.7077, 0.9535, 0.5737], ["Nb", 0.637, 0.7307, 0.281], ["Nb", 0.3344, 0.0455, 0.4518], ["Si", 0.2687, 0.3201, 0.1419], ["Nb", 0.3754, 0.7306, 0.4341], ["N", 0.2185, 0.9107, 0.9682], ["O", 0.4097, 0.4231, 0.4434], ["O", 0.4056, 0.0071, 0.0751], ["O", 0.0696, 0.7558, 0.903], ["Nb", 0.5863, 0.3326, 0.8118], ["O", 0.7197, 0.6067, 0.0036], ["O", 0.5101, 0.2006, 0.115], ["Si", 0.1162, 0.6312, 0.9569], ["Si", 0.7238, 0.3293, 0.2329], ["O", 0.2103, 0.5501, 0.2813]]}, "run_times": ["r²SCAN and HSE06 on the channel's crystal in our DFT code (4 atoms): 11 s on 16 vCPUs (Intel Xeon).", "melt, quench and vibrations of the glass with PET-MAD, 6 runs (105 atoms): 771 to 2,926 s each on 4 vCPUs (AMD EPYC, Intel Xeon).", "r²SCAN relaxation of the glass in our DFT code, 6 runs (105 atoms): 146 to 592 s each on 16 vCPUs (AMD EPYC, Intel Xeon).", "levels of the glass in our DFT code, once with HSE06 and twice with dielectric-dependent PBE0, 6 runs (105 atoms): 245 to 560 s each on 16 vCPUs (AMD EPYC, Intel Xeon).", "melt and quench of the insulator on the channel with PET-MAD, 10 runs (290 atoms): 777 to 7,486 s each on 16 vCPUs (AMD EPYC, Intel Xeon).", "r²SCAN relaxation of the stack in our DFT code, 10 runs (380 atoms): 376 to 1,000 s each on 16 vCPUs (AMD EPYC, Intel Xeon)."]}